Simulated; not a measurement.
{"formula": "PbNiMo2O8", "space_group": "P-3m1", "property": "band gap", "method": {"name": "HSE06, without phonons or spin–orbit coupling, but for the values that name the coupling", "program": "dft", "known_error": "In our tests on 44 magnetic insulators of 3d metals, HSE06 missed the measured gap, mostly an edge of absorption, by 0.7 eV on average, and was usually too wide."}, "notes": ["The least direct gap is taken within one spin.", "Excitations within a partly filled d shell can absorb light far below this gap.", "That is with the moments along c, and is only an estimate, since a magnet's band edges may be other states in the two methods.", "The remaining notes are on the crystal's structure and ground state.", "r²SCAN+U can choose the wrong magnetic order, or give one to a crystal that really has none."], "caution": "The crystal's structure or ground state is in some doubt; see the notes after the results.", "structure": {"cell": {"a": 5.724, "c": 6.632}, "sites": [["Pb", "1a", 0, 0, 0], ["Ni", "1b", 0, 0, 0.5], ["Mo", "2d", "1/3", "2/3", 0.2326], ["O", "2d", "1/3", "2/3", 0.9709], ["O", "6i", 0.1616, 0.8384, 0.3105]], "relaxed_in": "r²SCAN+U (U = 2.4 eV on Ni and 2.7 eV on Mo)", "starting_structure": "a calculated one from the Alexandria database"}, "values": {"band_gap_eV": 4.47, "gap_type": "indirect", "valence_top_at": "Γ", "conduction_bottom_at": "A", "least_direct_gap_eV": 4.52, "least_direct_gap_at": "Γ", "band_gap_with_spin_orbit_eV": 4.07, "sizes_of_the_largest_moments_within_atomic_spheres_μB": {"Ni": 1.73}}, "ground_state": {"method": "r²SCAN+U", "program": "dft", "energy_above_hull_meV_per_atom": 53, "band_gap_eV": 3.71, "band_gap_with_spin_orbit_eV": 3.31, "magnetic_order": "ferromagnetic", "kind_of_order_is_decided_in_this_method": false}, "notes_on_the_results": {"notes": ["Both edges belong to the minority spin.", "The gap with spin–orbit coupling is HSE06's, less the 0.40 eV that the coupling takes from the gap in r²SCAN+U on this structure.", "The remaining notes are on the crystal's structure and ground state.", "The magnetic order is undecided, since the lowest states are too close to rank with confidence.", "The gap depends on the order: in r²SCAN+U and on the same k-points, another state, with opposed spins and no net moment, has a gap that is 0.09 eV wider."]}, "run_times": {"this_property": ["HSE06 single point with band energies (12 atoms, 36 k-points, bands at 4 k-points, spin-polarised): 45 s on 16 vCPUs (Intel Xeon)."]}}